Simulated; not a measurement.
{"formula": "Zr3Pt2AuZn3", "space_group": "P-62m", "property": "optical response and colour of a metal", "method": {"name": "r²SCAN", "program": "dft", "known_error": "In our tests on 21 metals, its reflectance near 633 nm missed the measured one by 4 percentage points in the median, but by 19 to 28 in copper, TiN and AuAl₂, and in an earlier test by 38 in VN."}, "notes": ["The spectrum is that of independent particles, without local fields or spin–orbit coupling. The free electrons' damping isn't calculated, but taken as 0.1 eV. The transitions between bands are smeared by 0.1 eV, and their lifetimes, which would smooth peaks and dips, are left out.", "A reflectance is a flat surface's at normal incidence, and the colour is that of its mirror reflection in daylight. They and ε are means over polarisations. The film is free-standing and has that mean ε, and the sunlight is AM1.5G. The sphere is far smaller than the wavelength, and a value for a range is a mean over photon energy.", "The lowest plasmon is taken as the first energy at which ε₁ rises through zero with an ε₂ under 2, or under 5 if that zero is sharp. The strongest peak of energy loss can lie far higher. Over 8 eV ε₁ often grazes zero, so the plasmon can be many eV wide, and another zero could have counted. Its energy hasn't been tested against measurement."], "values": {"unscreened_plasma_energy_of_free_electrons_eV": 3.49, "least_unscreened_plasma_energy_over_polarisations_eV": 2.21, "polarisation_of_plasmon_and_onset": "along c", "lowest_plasmon_eV": 13.51, "interband_onset_eV": null, "reflectance_percent": {"450 nm": 54, "550 nm": 59, "633 nm": 60, "650 nm": 59}, "permittivity_at_633_nm": {"ε1": 2.4, "ε2": 32}, "interband_ε2": {"0.5 eV": 85, "0.75 eV": 39, "1 eV": 24, "1.25 eV": 19, "1.5 eV": 23, "2 eV": 31, "3 eV": 12, "5 eV": 9.2}, "colour_CIELAB": {"L*": 81, "a*": 0, "b*": 5, "C*": 5}, "sunlight_absorbed_by_an_opaque_piece_percent": 42, "daylight_through_a_10_nm_film_percent": 18, "width_of_hyperbolic_range_eV": 0.0, "absorption_of_a_small_sphere_in_water_um2_per_um3": {"400 to 700 nm": 14, "700 to 1350 nm": 4.9}, "mean_interband_ε2_from_800_to_2500_nm": 33}, "structure": {"cell": {"a": 7.259, "c": 3.471}, "sites": [["Zr", "3f", 0.4019, 0, 0], ["Pt", "2d", "1/3", "2/3", 0.5], ["Au", "1a", 0, 0, 0], ["Zn", "3g", 0.7281, 0, 0.5]], "relaxed_in": "r²SCAN", "starting_structure": "a calculated one from the Open Quantum Materials Database"}, "ground_state": {"method": "r²SCAN", "program": "dft", "energy_above_hull_meV_per_atom": 0, "magnetic_order": "none"}, "notes_on_the_results": {"notes": ["The free electrons' plasma energy is 3.49 eV (2.2 across c and 5.2 along c). The plasmon is given for light polarised along c, where the crystal conducts best. That polarisation's ε₁ first rises through zero at 1.34 eV, but with an ε₂ of 15 that is too damped to count as a plasmon. The lowest zero that is sharp, or has little loss, is the plasmon at 13.51 eV.", "Up to 8 eV, the mean ε₂ of the transitions between bands has a local peak of 32 at 1.9 eV. For light polarised along c, the ε₂ of the transitions between bands is already over 1 at 0.3 eV, the lowest energy that is looked at, so no onset is given. A clear window, in which it stays under 1 just above the plasmon, is looked for only where the plasmon lies under 5 eV.", "At 633 nm, by axis, ε is 4.8 + 34i across c and −2.3 + 29i along c.", "The absorption of a small sphere of it in water has no strong, clear peak between 0.5 and 5 eV, but rises to 50 μm² per μm³ by 5 eV. The sphere's plasmon needs ε₁ near −3.5 and a small ε₂.", "From 4.12 eV to 5.23 eV, ε₁ is negative for one polarisation and positive for another, and that is the widest of several such stretches. But to count as hyperbolic it has to be larger in size than ε₂ in both, and no such range is 0.05 eV wide. Within that stretch it comes nearest at 5.04 eV, where ε is 1.0 + 9.1i across c and −2.2 + 9.5i along c."]}, "run_times": {"this_property": ["r²SCAN single point with independent-particle optics (9 atoms, 468 k-points, 138 bands, k·p interpolation between the k-points): 96 s on 4 vCPUs (AMD EPYC)."]}}